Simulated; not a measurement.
{"molecule": "Ir(OH)3", "what": "How trihydroxoiridium ionises, takes up an electron and breaks into ions, in the gas", "formula": "H3IrO3", "ligands": {"OH": "hydroxo"}, "about": "Each species is calculated as one molecule in vacuum, in its lowest form found. Molecules are chosen to fill series, and some have never been made.", "series": ["The ions of M(OH)3, in the gas", "The ions of IrX3, in the gas", "The ions of IrF₃₋ₙ(OH)ₙ, in the gas", "The ions of IrCl₃₋ₙ(OH)ₙ, in the gas", "The ions of Ir(OH)ₙ, in the gas", "Ions by the loss of OH from M(OH)3, in the gas", "Ions by the loss of X from IrX3, in the gas", "Ions by the loss of OH from Ir(OH)ₙ, in the gas"], "method": {"program": "PySCF 2.15.1, with density fitting. Our own code converges most of its orbitals, by direct minimisation, moves the atoms, and does some of its sums in a faster order.", "structures": "Relaxed in ωB97X-D3(BJ) and def2-TZVP (def2-SVP on C and H past 12 atoms), with core potentials beyond Kr, and with diffuse s and p functions for an anion. Differences of its forces gave the harmonic vibrations. Hirshfeld's charges and spins rest on spherical, spin-restricted Hartree–Fock atoms in their ground configurations, with fractional fillings.", "search": "A neutral's shapes, conformers and spins were searched with the learned potential OrbMol-v2, and then with DFT. Each ion was relaxed in its likely spins, first in def2-SVP, from the neutral's structure, from forms that the potential proposed and, with up to 8 atoms, from stretched and bent ones. It's the lowest form that any start reached, even if its bonds changed. Other isomers weren't searched for, and may lie lower.", "energies": "Differences of single points on those structures, with all electrons and scalar relativity (X2C), in x2c-TZVPPall with diffuse s, p and d functions (on H, x2c-TZVPall with a diffuse s). Each electronic state is the lowest found in ωB97X-D3(BJ), and the other methods start from it. Open shells are unrestricted, and so is a singlet where that was found to lower it. The main method is ωB97M-V, whose VV10 term is added after convergence, and B2GP-PLYP is a double hybrid. Each species has the spin that is lowest in ωB97M-V, unless all three other functionals put another lower. PBE0, and r²SCAN more so, tend to spread a hole or an extra electron too widely, which makes such ions too stable. An anion counts only if it holds its electron, in ωB97M-V and at its own structure, since the energy of one that doesn't depends on the basis.", "CCSD(T)": "On BHandHLYP's determinant of the same state, in x2c-QZVPPall with diffuse s to f functions (on H, x2c-TZVPPall with diffuse s and p). The empty orbitals are cut to the natural ones with fillings over about 10⁻⁴, and MP2 adds the rest. The valence is correlated, with the outer core of groups 1 to 12 and the filled d shell of groups 13 and 14. It isn't extrapolated to a complete basis.", "shared_terms": "Every method's value includes the same spin–orbit shift, from two-component X2C with Boettger's screening, in a split-valence basis, with 30% exact and 70% non-collinear Slater exchange, whose spin part is scaled where a transition metal's spin would otherwise change. In tests that scaling itself lowered a state by up to 0.14 eV (2% of an ionisation energy), and which states had it isn't recorded. The shift can also miss much of a degenerate level's lowering, which matters most in small radicals of heavy metals. Adiabatic values and thresholds are for 0 K, with the same unscaled zero-point energies. Vertical ones have none. An affinity is positive where the anion lies below the neutral.", "neutrals_whose_search_was_refined_in_PBE0-D3(BJ)_in_dft": ["OH"]}, "checks_against_measurements": ["On 24 measured vertical ionisation energies of transition metals' compounds (d⁰ and d¹⁰ halides and oxides, metallocenes and two carbonyls), ωB97M-V is off by a mean of 0.22 eV (2.3%), which passes the limit of 5% that was set beforehand, as do its trends. It had no case like this one, so this counts as unchecked.", "On 23 measured adiabatic ionisation energies of transition metals' compounds (small oxides, carbonyls, Cp compounds and three monofluorides), ωB97M-V is off by a mean of 0.22 eV (2.9%), which passes the limit of 5% that was set beforehand, as do its trends. It had no case like this one, so this counts as unchecked.", "On 36 measured adiabatic electron affinities of transition metals' compounds (mostly oxides and carbonyls, with only two halides), ωB97M-V is off by a mean of 0.20 eV (9.8%), which passes the limit of 12% that was set beforehand, as do its trends. It had no case like this one, so this counts as unchecked.", "On 14 measured vertical detachment energies (two thirds of them of metal halides' closed-shell anions), ωB97M-V is off by a mean of 0.13 eV (2.7%), but that is too few to judge. It gave no value for 1 more. Its mean signed error is -2.0%, and its largest is 0.22 eV. Its differences between related molecules are 17% off, and 5 of the 5 that are clearly not zero have the right sign. The other methods' mean errors are PBE0-D3(BJ) 11.1% on 14, r²SCAN-D4 15.0% on 14, B2GP-PLYP-D3(BJ) 5.4% on 14, CCSD(T) 1.2% on 14.", "On 16 measured thresholds of dissociative ionisation (of halomethanes, three hydrides and three carbonyls), ωB97M-V is off by a mean of 0.25 eV (2.1%), which passes the limit of 3% that was set beforehand, as do its trends. It had no case like this one, so this counts as unchecked.", "Vertical affinities and the other thresholds have no check of their own."], "check_of_the_search": "120 of these molecules, of up to 25 atoms, were drawn at random and calculated again from other starts, with twice the search. Of 63 main-group ones, 59 kept their ionisation energies and adiabatic affinity within 0.05 eV (about 0.5% of an ionisation energy), and in 1 a value changed by over 0.2 eV or only one search found the ion. Of 57 with a transition metal, 54 kept their ionisation energies and adiabatic affinity within 0.05 eV (about 0.5% of an ionisation energy), and in none a value changed by over 0.2 eV or only one search found the ion.", "check_in_a_second_code": "Psi4 1.11 repeated ωB97M-V's single points for 56 small molecules drawn at random, from its own first guess and with no search for the electronic state. Of 99 adiabatic ionisation energies and affinities, 88 agree within 0.02 eV (about 0.2% of an ionisation energy, or 1% of an affinity), and 9 differ by over 0.1 eV. In 8 of those Psi4's total energies are the higher, as they would be if it stopped in a higher state. The median difference is 0.3 meV. ", "doubts": ["Some of these results are doubtful; see the notes after them."], "ionisation": {"vertical_ionisation_energy": {"eV": {"ωB97M-V": 8.92, "PBE0-D3(BJ)": 8.8, "r²SCAN-D4": 8.67, "B2GP-PLYP-D3(BJ)": 8.87, "CCSD(T)": 8.96}, "agreement": "They agree on its sign, and span 0.29 eV (3% of ωB97M-V's).", "of_which_eV": {"spin–orbit": -0.27}}, "adiabatic_ionisation_energy": {"eV": {"ωB97M-V": 8.71, "PBE0-D3(BJ)": 8.6, "r²SCAN-D4": 8.42, "B2GP-PLYP-D3(BJ)": 8.72, "CCSD(T)": 8.8}, "agreement": "They agree on its sign, and span 0.38 eV (4% of ωB97M-V's).", "of_which_eV": {"zero-point": -0.03, "spin–orbit": -0.16}}, "the_ion's_relaxation_from_the_neutral's_structure_in_ωB97M-V_eV": -0.31, "the_orbital_that_is_emptied_in_ωB97M-V": {"percent_on": {"Ir 5d": 70, "Ir 6s": 25, "O 2p": 4}, "rms_radius_Å": 1.3, "without_that_electron_it_is_a": "doublet"}}, "attachment": {"vertical_electron_affinity": {"eV": {"ωB97M-V": 0.37, "PBE0-D3(BJ)": 0.34, "r²SCAN-D4": 0.39, "B2GP-PLYP-D3(BJ)": 0.29, "CCSD(T)": 0.33}, "agreement": "They agree on its sign, and span 0.10 eV (27% of ωB97M-V's).", "of_which_eV": {"spin–orbit": 0.18}}, "adiabatic_electron_affinity": {"eV": {"ωB97M-V": 1.43, "PBE0-D3(BJ)": 1.2, "r²SCAN-D4": 1.1, "B2GP-PLYP-D3(BJ)": 1.2, "CCSD(T)": 1.34}, "agreement": "They agree on its sign, and span 0.33 eV (23% of ωB97M-V's).", "of_which_eV": {"zero-point": 0.1, "spin–orbit": 0.1}}, "anion's_vertical_detachment_energy": {"eV": {"ωB97M-V": 2.32, "PBE0-D3(BJ)": 2.18, "r²SCAN-D4": 2.0, "B2GP-PLYP-D3(BJ)": 2.27, "CCSD(T)": 2.26}, "agreement": "They agree on its sign, and span 0.32 eV (14% of ωB97M-V's).", "of_which_eV": {"spin–orbit": -0.22}}, "the_ion's_relaxation_from_the_neutral's_structure_in_ωB97M-V_eV": -1.04, "the_extra_electron's_orbital_in_the_relaxed_anion_in_ωB97M-V": {"percent_on": {"Ir 5d": 70, "O 2p": 28}, "rms_radius_Å": 1.4, "note": "One of the two states is a broken-symmetry singlet, which can make this orbital too local.", "without_that_electron_it_is_a": "singlet"}}, "breaking": {"a_threshold_is": "The least energy that an electron has to bring, for two parts at rest in their lowest forms. An ion can appear later than that, since no barrier or rate of breaking is calculated, and attachment happens only at the molecule's resonances, which aren't calculated either. A negative threshold means that the step gives out energy. To break a bond into neutrals or an ion pair, an electron usually has to excite the molecule first, which can take several eV more than the energy given. Only the breaks that are listed were calculated, and another, such as one within a ligand or the loss of H2 or HX, may need less.", "breaks": [{"parts": [{"species": "Ir(OH)2", "name": "dihydroxoiridium", "spins": {"Ir(OH)2": "doublet", "Ir(OH)2⁺": "singlet", "Ir(OH)2⁻": "triplet"}, "in_ωB97M-V_eV": {"adiabatic ionisation energy": 8.63, "adiabatic electron affinity": 1.88}}, {"species": "OH", "name": "hydroxyl radical", "spins": {"OH": "doublet", "OH⁺": "triplet", "OH⁻": "singlet"}, "in_ωB97M-V_eV": {"adiabatic ionisation energy": 12.98, "adiabatic electron affinity": 1.7}}], "thresholds": [{"bond dissociation energy at 0 K": "Ir(OH)3 → Ir(OH)2 + OH", "eV": {"ωB97M-V": 3.15, "PBE0-D3(BJ)": 3.24, "r²SCAN-D4": 3.32, "B2GP-PLYP-D3(BJ)": 3.37, "CCSD(T)": 3.25}, "agreement": "They agree on its sign, and span 0.22 eV (7% of ωB97M-V's).", "of_which_eV": {"zero-point": -0.25, "spin–orbit": -0.28}}, {"dissociative ionisation": "e⁻ + Ir(OH)3 → Ir(OH)2⁺ + OH + 2 e⁻", "eV": {"ωB97M-V": 11.78, "PBE0-D3(BJ)": 11.85, "r²SCAN-D4": 11.89, "B2GP-PLYP-D3(BJ)": 11.72, "CCSD(T)": 11.7}, "agreement": "They agree on its sign, and span 0.19 eV (2% of ωB97M-V's).", "of_which_eV": {"zero-point": -0.25, "spin–orbit": -0.35}, "dissociation_energy_of_Ir(OH)3⁺_into_these_in_ωB97M-V_eV": 3.08}, {"dissociative ionisation": "e⁻ + Ir(OH)3 → Ir(OH)2 + OH⁺ + 2 e⁻", "eV": {"ωB97M-V": 16.13, "PBE0-D3(BJ)": 16.2, "r²SCAN-D4": 16.32, "B2GP-PLYP-D3(BJ)": 16.3, "CCSD(T)": 16.17}, "agreement": "They agree on its sign, and span 0.19 eV (1% of ωB97M-V's).", "of_which_eV": {"zero-point": -0.29, "spin–orbit": -0.28}, "dissociation_energy_of_Ir(OH)3⁺_into_these_in_ωB97M-V_eV": 7.42}, {"dissociative attachment": "e⁻ + Ir(OH)3 → Ir(OH)2⁻ + OH", "eV": {"ωB97M-V": 1.27, "PBE0-D3(BJ)": 1.4, "r²SCAN-D4": 1.58, "B2GP-PLYP-D3(BJ)": 1.38, "CCSD(T)": 1.25}, "agreement": "They agree on its sign, and span 0.33 eV (26% of ωB97M-V's).", "of_which_eV": {"zero-point": -0.29, "spin–orbit": 0.0}, "dissociation_energy_of_Ir(OH)3⁻_into_these_in_ωB97M-V_eV": 2.7}, {"dissociative attachment": "e⁻ + Ir(OH)3 → Ir(OH)2 + OH⁻", "eV": {"ωB97M-V": 1.45, "PBE0-D3(BJ)": 1.66, "r²SCAN-D4": 1.71, "B2GP-PLYP-D3(BJ)": 1.63, "CCSD(T)": 1.47}, "agreement": "They agree on its sign, and span 0.26 eV (18% of ωB97M-V's).", "of_which_eV": {"zero-point": -0.25, "spin–orbit": -0.28}, "dissociation_energy_of_Ir(OH)3⁻_into_these_in_ωB97M-V_eV": 2.88}, {"ion pair": "e⁻ + Ir(OH)3 → Ir(OH)2⁺ + OH⁻ + e⁻", "eV": {"ωB97M-V": 10.08, "PBE0-D3(BJ)": 10.28, "r²SCAN-D4": 10.28, "B2GP-PLYP-D3(BJ)": 9.98, "CCSD(T)": 9.92}, "agreement": "They agree on its sign, and span 0.36 eV (4% of ωB97M-V's).", "of_which_eV": {"zero-point": -0.25, "spin–orbit": -0.35}}]}], "notes": ["In ωB97M-V the lowest dissociative ionisation here is e⁻ + Ir(OH)3 → Ir(OH)2⁺ + OH + 2 e⁻, at 11.78 eV. It's the lowest in the other methods too.", "In ωB97M-V the lowest dissociative attachment here is e⁻ + Ir(OH)3 → Ir(OH)2⁻ + OH, at 1.27 eV. It's the lowest in the other methods too."]}, "structures": [{"species": "Ir(OH)3", "spin": "singlet", "spins_relaxed": ["singlet", "triplet", "quintet"], "starts_relaxed": {"by the learned potential": 46, "by DFT": 18}, "in_ωB97X-D3(BJ)": {"parts": [{"part": "Ir", "count": 1, "Hirshfeld_charge_e": 0.29}, {"part": "OH", "count": 3, "distances_Å": {"Ir–O": 1.836}, "Hirshfeld_charge_e": -0.1}], "angles_degrees": {"O–Ir–O": [120]}, "zero_point_energy_eV": 1.189, "harmonic_wavenumbers_cm⁻¹": "200 201 212 616 708 708 741 742 768 993 1002 1004 3761 3761 3766", "atoms_Å": "Ir 0.000 0.000 0.000; O 1.315 0.932 -0.878; H 1.143 1.884 -0.842; O 0.172 -0.355 1.793; H -0.212 0.360 2.321; O -1.493 -0.561 -0.909; H -2.186 0.115 -0.881"}}, {"species": "Ir(OH)3⁺", "spin": "doublet", "⟨S²⟩_in_ωB97M-V": 0.75, "spins_relaxed": ["doublet", "quartet"], "starts_relaxed": {"by the learned potential": 36, "by DFT": 12}, "in_ωB97X-D3(BJ)": {"parts": [{"part": "Ir", "count": 1, "Hirshfeld_charge_e": 0.79, "Hirshfeld_spin": 0.85}, {"part": "OH", "count": 2, "distances_Å": {"Ir–O": 1.807}, "Hirshfeld_charge_e": 0.06, "Hirshfeld_spin": 0.03}, {"part": "OH", "count": 1, "distances_Å": {"Ir–O": 1.792}, "Hirshfeld_charge_e": 0.08, "Hirshfeld_spin": 0.1}], "angles_degrees": {"O–Ir–O": [116, 122]}, "zero_point_energy_eV": 1.161, "harmonic_wavenumbers_cm⁻¹": "159 200 217 522 617 700 758 764 821 889 916 1020 3710 3713 3725", "atoms_Å": "Ir 0.000 0.000 0.000; O 1.160 0.976 -0.983; H 1.824 0.495 -1.510; O 0.405 -0.572 1.650; H 0.222 -0.041 2.446; O -1.607 -0.327 -0.759; H -1.725 -1.175 -1.223"}}, {"species": "Ir(OH)3⁻", "spin": "doublet", "⟨S²⟩_in_ωB97M-V": 0.76, "spins_relaxed": ["doublet", "quartet"], "starts_relaxed": {"by the learned potential": 56, "by DFT": 14}, "in_ωB97X-D3(BJ)": {"parts": [{"part": "Ir", "count": 1, "Hirshfeld_charge_e": 0.02, "Hirshfeld_spin": 0.79}, {"part": "OH", "count": 2, "distances_Å": {"Ir–O": 1.965}, "Hirshfeld_charge_e": -0.36, "Hirshfeld_spin": 0.11}, {"part": "OH", "count": 1, "distances_Å": {"Ir–O": 1.969}, "Hirshfeld_charge_e": -0.3, "Hirshfeld_spin": -0.01}], "angles_degrees": {"O–Ir–O": [92, 177]}, "zero_point_energy_eV": 1.093, "harmonic_wavenumbers_cm⁻¹": "126 155 222 245 393 515 562 597 607 887 931 955 3808 3812 3817", "atoms_Å": "Ir 0.000 0.000 0.000; O -0.235 -1.318 1.439; H 0.619 -1.382 1.881; O 1.931 0.129 0.363; H 2.317 -0.541 -0.213; O 0.121 1.346 -1.427; H 1.027 1.675 -1.408"}}], "notes_on_the_results": {"doubts": ["The spin–orbit shift, which is only rough for a transition metal's ions, is 0.35 eV for e⁻ + Ir(OH)3 → Ir(OH)2⁺ + OH + 2 e⁻ (and over 0.3 eV for 1 more threshold).", "The quartet of Ir(OH)2 lies too close to its doublet to be sure of its spin.", "In ωB97M-V, Ir(OH)2 is a mixture of spins (⟨S²⟩ is 0.94, against 0.75 for a pure doublet), and no energy is corrected for that.", "In ωB97M-V, Ir(OH)3 at the anion's structure is a mixture of spins (⟨S²⟩ is 0.47, against 0.00 for a pure singlet), and no energy is corrected for that."]}, "run_times": ["search over shapes, conformers and spins, with the learned potential OrbMol-v2, 2 runs (5 to 7 atoms): 26 to 29 s each on 4 vCPUs (Intel Xeon).", "ωB97X-D3(BJ) relaxations of a neutral species, with its vibrations, and its single points in four functionals and with spin–orbit coupling, and its ions at that structure, its Hartree–Fock orbitals and its dipole in small fields, in PySCF, 3 runs (2 to 7 atoms): 21 to 1,241 s each on 4 vCPUs (AMD EPYC, Intel Xeon).", "CCSD(T) in a quadruple-zeta basis, in PySCF, 6 runs (7 atoms): 303 to 1,468 s each on 16 vCPUs (AMD EPYC, Intel Xeon).", "search over the ions' shapes, conformers and spins, with the learned potential OrbMol-v2, 2 runs (5 to 7 atoms): 41 to 58 s each on 4 vCPUs (AMD EPYC).", "ωB97X-D3(BJ) relaxations of a cation, with its vibrations, and its single points in four functionals and with spin–orbit coupling, in PySCF, 3 runs (2 to 7 atoms): 16 to 1,534 s each on 4 vCPUs (AMD EPYC, Intel Xeon).", "ωB97X-D3(BJ) relaxations of an anion, with its vibrations, and its single points in four functionals and with spin–orbit coupling, in PySCF, 3 runs (2 to 7 atoms): 16 to 2,747 s each on 4 vCPUs (AMD EPYC, Intel Xeon).", "CCSD(T) in a quadruple-zeta basis, in PySCF, 6 runs (5 atoms): 69 to 435 s each on 8 vCPUs (AMD EPYC, Intel Xeon).", "CCSD(T) in a quadruple-zeta basis, in PySCF, 3 runs (2 atoms): 8 s each on 4 vCPUs (AMD EPYC).", "a repeat of two charges' ωB97M-V single points, for the orbital between them, in PySCF (7 atoms): 71 s on 4 vCPUs (AMD EPYC)."]}